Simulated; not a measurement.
{"formula": "Cs2GaNpCl6", "space_group": "Fm-3m", "property": "band gap", "method": {"name": "HSE06, without phonons or spin–orbit coupling", "program": "dft", "known_error": "We have no test on such magnets, and in our tests on four magnetic dioxides of actinides HSE06 missed the measured gap by 0.3 eV on average."}, "notes": ["Whether the gap is direct is judged in the zone of the magnetic cell, which is twice as large as the crystal's primitive cell and folds its bands.", "Spin–orbit coupling, which is left out, splits a partly filled f shell, and may change this gap markedly.", "The remaining notes are on the crystal's structure and ground state.", "A partly filled 5f shell has several states in r²SCAN, and a calculation can end in one that is up to 0.1 eV per atom above the lowest, with another gap and another ranking of the magnetic orders.", "The ground state's moments on neptunium are the spins alone, without the orbital moments that spin–orbit coupling brings. The real moments on neptunium, and their order, may be quite different, or they may vanish.", "r²SCAN puts the filled 5f levels of neptunium too high and the empty ones too low, so the real gap may be much wider than r²SCAN's, as it was by 1.5 to 2 eV in our tests of three dioxides.", "r²SCAN+rVV10 can choose the wrong magnetic order, or give one to a crystal that really has none."], "caution": "Some of these results are doubtful; see the notes after them.", "values": {"band_gap_eV": 3.44, "gap_type": "indirect", "least_direct_gap_eV": 3.5, "band_gap_with_spin_orbit_eV": null}, "structure": {"cell": {"a": 11.128}, "sites": [["Cs", "8c", 0.25, 0.25, 0.25], ["Ga", "4a", 0, 0, 0], ["Np", "4b", 0.5, 0.5, 0.5], ["Cl", "24e", 0.2561, 0, 0]], "relaxed_in": "r²SCAN+rVV10", "starting_structure": "a calculated one from the Alexandria database"}, "ground_state": {"method": "r²SCAN+rVV10", "program": "dft", "energy_above_hull_meV_per_atom": 110, "band_gap_eV": 1.88, "band_gap_with_spin_orbit_eV": 1.7, "magnetic_order": "antiferromagnetic", "kind_of_order_is_decided_in_this_method": false}, "notes_on_the_results": {"notes": ["HSE06's state is the lower of two that were found with the d or f orbitals filled differently, by 5 meV per atom.", "HSE06 with spin–orbit coupling isn't set up here for magnets. The change that the coupling makes in r²SCAN+rVV10 would leave a gap of 3.26 eV, but what it does to this partly filled shell there needn't hold in HSE06.", "The remaining notes are on the crystal's structure and ground state.", "In its magnetic order, a distortion strains the crystal by up to 0.6% and shifts atoms by up to 0.06 Å, which is averaged out in the structure that is given.", "Its orders lie further apart than couplings of spins could put them, mostly by their fillings of the 5f orbitals, so the order is in doubt."]}, "run_times": {"this_property": ["HSE06 single point with band energies (20 atoms, 16 k-points, bands at 2 k-points, spin-polarised): 11 min on 16 vCPUs (Intel Xeon).", "HSE06 single point with band energies (20 atoms, 16 k-points, bands at 2 k-points, spin-polarised): 4.0 min on 32 vCPUs (Intel Xeon).", "PBEsol+U single point, 3 runs (20 atoms, 4 k-points, spin-polarised): 17 to 76 s each on 4 vCPUs (Intel Xeon), summing to 2.0 min.", "PBEsol+U search for the lowest filling of the orbitals (20 atoms, 4 k-points, spin-polarised, light settings): 78 s on 4 vCPUs (Intel Xeon).", "Together these used 5.3 vCPU-hours."]}}